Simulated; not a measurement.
{"formula": "Ni2FeTe2", "space_group": "P2_1/m", "property": "band gap", "method": {"name": "HSE06, without phonons or spin–orbit coupling", "program": "dft", "known_error": "In our tests HSE06 left no gap in two magnets that are measured to have one of about 1 eV or more."}, "notes": ["The calculation keeps the crystal's symmetry, so it could miss a gap that needs orbitals or charges to order, or atoms to pair.", "The remaining notes are on the crystal's structure and ground state.", "r²SCAN can give a metal moments that are too large, or that the real one lacks, and can choose the wrong order."], "caution": "The crystal's structure or ground state is in some doubt; see the notes after the results.", "values": {"band_gap_eV": 0.0}, "structure": {"cell": {"a": 6.451, "b": 3.781, "c": 7.441, "beta": 90.03}, "sites": [["Ni", "2e", 0.008, 0.25, 0.1356], ["Ni", "2e", 0.711, 0.25, 0.3689], ["Fe", "2e", 0.9918, 0.25, 0.6167], ["Te", "2e", 0.2612, 0.25, 0.8798], ["Te", "2e", 0.3039, 0.25, 0.3726]], "relaxed_in": "r²SCAN", "starting_structure": "a calculated one, made by putting other elements into a structure from the Materials Project or the Crystallography Open Database and relaxing it with the learned potential PET-OMat"}, "ground_state": {"method": "r²SCAN", "program": "dft", "energy_above_hull_meV_per_atom": 63, "band_gap_eV": 0.0, "band_gap_with_spin_orbit_eV": 0.0, "magnetic_order": "ferromagnetic", "kind_of_order_is_decided_in_this_method": false}, "notes_on_the_results": {"notes": ["Neither spin has a gap at the Fermi level in HSE06.", "The remaining notes are on the crystal's structure and ground state.", "The magnetic order is undecided, since the lowest states are too close to rank with confidence."]}, "run_times": {"this_property": ["HSE06 single point with band energies, 2 runs (10 atoms, 105 k-points, bands at 13 k-points, spin-polarised): 15 to 25 min each on 16 vCPUs (AMD EPYC).", "PBEsol+U single point, 4 runs (10 atoms, 18 k-points, spin-polarised): 6 to 26 s each on 4 vCPUs, summing to 50 s.", "PBEsol+U search for the lowest filling of the orbitals (10 atoms, 18 k-points, spin-polarised, light settings): 98 s on 4 vCPUs (Intel Xeon Platinum 8259CL).", "Together these used 11 vCPU-hours."]}}